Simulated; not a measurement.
{"formula": "LaNi4P3", "space_group": "P4/mmm", "property": "electric field gradients and quadrupole couplings", "method": {"name": "r²SCAN", "program": "our DFT code", "known_error": "In our tests on 74 crystals, 83 quadrupole couplings of various elements lay typically 10% from the measured ones, and within 25% four times in five, though small ones can be far off."}, "notes": ["The gradients are for atoms at rest. Vzz is the tensor's principal value of largest size. A coupling is the size of eQVzz/h, for the isotope's tabulated quadrupole moment Q (Stone, IAEA, INDC(NDS)-0833, 2021). A site's number counts its element's sites in the structure's order.", "The gradient at Ni is less sure than the known error says. In our repeats of gradients over 0.3 × 10²¹ V/m² that passed our other checks, our DFT code's and VASP's sizes differed by over a quarter at 17 of 48 sites of Ni and 12 of 44 of Ir, against 4% of all others."], "caution": "Some of these results are doubtful; see the notes after them.", "values": {"sites": {"La": {"Vzz_1e21_V_per_m2": -1.59, "asymmetry": 0.0, "Vzz_axis": "along c", "isotope": "139La", "quadrupole_coupling_size_MHz": 7.91, "highest_NQR_line_MHz": 1.7}, "Ni": {"Vzz_1e21_V_per_m2": -1.6, "asymmetry": 0.27, "isotope": "61Ni", "quadrupole_coupling_size_MHz": 6.26, "highest_NQR_line_MHz": 3.17}, "P1": {"Vzz_1e21_V_per_m2": 1.57, "asymmetry": 0.0}, "P2": {"Vzz_1e21_V_per_m2": 0.03}}}, "structure": {"cell": {"a": 3.754, "c": 8.285}, "sites": [["La", "1a", 0, 0, 0], ["Ni", "4i", 0, 0.5, 0.3454], ["P", "1b", 0, 0, 0.5], ["P", "2h", 0.5, 0.5, 0.2014]], "relaxed_in": "r²SCAN", "starting_structure": "a calculated one from the Alexandria database"}, "ground_state": {"method": "r²SCAN", "program": "our DFT code", "energy_above_hull_meV_per_atom": 57, "magnetic_order": "none"}, "notes_on_the_results": {"notes": ["At Ni, P1 and P2, a coarser mesh of k-points may change the gradient by up to a quarter, or by 0.04 × 10²¹ V/m² where it is small.", "At P2 the asymmetry comes out as 0.00. Only Vzz is given as a value, and it shows only that the gradient is near zero, since in a metal so small a one may be mostly the k-mesh's noise."]}, "run_times": {"this_property": ["Our DFT code, r²SCAN single point with electric field gradients (8 atoms, 3,388 k-points): 15 s on 16 vCPUs (AMD EPYC).", "Our DFT code, r²SCAN single point with electric field gradients (8 atoms, 1,568 k-points): 26 s on 4 vCPUs (AMD EPYC).", "Together these used 5.7 vCPU-minutes."]}}